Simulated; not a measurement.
{"formula": "CaO", "space_group": "Fm-3m", "property": "point defect", "of": {"defect": "Li on Ca's site"}, "method": {"name": "HSE06 supercell at one k-point, with the atoms held where r²SCAN left them after a search in PBEsol, and corrected for its size", "program": "VASP 6.6.1, with our DFT code for the band gap and the permittivities, and pydefect 0.10.1 for the correction", "known_error": "Only two deep acceptors' levels were checked, which were 0.06 and 0.13 eV deeper than measured; it binds localised holes less deeply than our study in r²SCAN, by up to 2 eV in the widest gaps."}, "notes": ["Charges from +1 to −1 were calculated, in a supercell of 54 atoms whose images lie 10.2 Å apart. There, at one mean-value k-point, away from Γ, VASP relaxed eight defect structures with PBEsol, and then, with r²SCAN, the best at each charge that the defect held. A relaxation stops, often at its first step in the second functional, once it is predicted to gain under 4 meV more in the first or 8 meV in the second, and that gain is counted. One that runs out of steps may have up to 50 meV left. The size correction (after Kumagai and Oba) uses a static permittivity of 14.0.", "Only the nearest neighbours are listed, so longer bonds may be left out.", "The remaining notes are on the crystal's structure and ground state.", "The gap in r²SCAN is typically 20 to 30% too narrow, by our tests."], "caution": "Some of these results are doubtful; see the notes after them.", "values": {"host_band_gap_eV": 5.31, "stable_charges": [0, -1], "further_charges_may_be_stable": true, "transition_levels": [{"charges": "0/-1", "above_valence_band_eV": null, "below_conduction_band_eV": null}]}, "structure": {"cell": {"a": 4.795}, "sites": [["Ca", "4a", 0, 0, 0], ["O", "4b", 0.5, 0.5, 0.5]], "relaxed_in": "r²SCAN", "starting_structure": "a measured one from the Crystallography Open Database"}, "ground_state": {"method": "r²SCAN", "program": "our DFT code", "energy_above_hull_meV_per_atom": 0, "magnetic_order": "none"}, "notes_on_the_results": {"notes": ["VASP then ran HSE06 on two of the defect's structures and on the perfect cell, with the atoms held. Those are the states that were stable in r²SCAN or might become so, and the hybrid hasn't tested any other charge. The valence-band top is the perfect cell's highest level, moved by r²SCAN's step from its k-point to the true top, and the gap of 5.3 eV is HSE06's by our DFT code.", "As the Fermi level rises through the gap, the defect's charge goes from 0 to −1. (0/−1) isn't settled: at a charge of 0, the study in r²SCAN, with self-interaction taken out, traps its hole, and the hybrid binds it less than that study does, and by under 0.6 eV if at all, on a structure from that study. It isn't known whether the defect can turn positive.", "Counting from the valence-band top, the study from r²SCAN's energies, in the same gap, has (0/−1) at 0.89 eV. That study's energy at a charge of 0 isn't plain r²SCAN's, whose self-interaction tends to spread a carrier. The trapped hole's energy is taken from its orbital, as calculated in the same structure without that carrier.", "At a charge of −1, it has 6 O at 2.42 to 2.49 Å, where Ca had 6 O at 2.40 Å.", "With self-interaction taken out, the study in r²SCAN traps a hole 0.89 eV from the valence-band top, at a charge of 0. Methods can differ by half an eV or more on such a carrier, even on one structure.", "These further numbers aren't settled. A state at a charge of 0 isn't counted, since a carrier is bound less than in r²SCAN with its self-interaction taken out. If it is counted, then by HSE06's own states, at 0 and −1, (0/−1) lies 0.42 eV above the valence-band top.", "No starting structure put a second hole into the first one's distortion, so a state with two may lie lower than any here, which would deepen its level or add one.", "HSE06 often makes so wide a gap too narrow, by a few tenths of an eV or, in the widest, by over 2 eV, so levels may lie further from one edge or both than is given, and one just inside the true gap may be missed."]}, "run_times": {"this_property": ["Our DFT code, r²SCAN single point (2 atoms, 7×7×7 k-mesh): 4 s on 4 vCPUs (Intel Xeon).", "Our DFT code, HSE06 single point (2 atoms, 6×6×6 k-mesh): 2 s on 16 vCPUs (Intel Xeon).", "Our DFT code, r²SCAN single point with band energies (2 atoms, 9×9×9 k-mesh, bands at 4 k-points): 4 s on 4 vCPUs (Intel Xeon).", "Our DFT code, r²SCAN DFPT Γ-point phonons, permittivity and Born charges with their ground state (2 atoms, 7×7×7 k-mesh, 7×7×7 k-mesh for the density and further k-points of its own for the field's response): 7 s on 4 vCPUs (Intel Xeon).", "pydefect, finite-size charge corrections, 11 runs: 2 to 3 s each on 4 vCPUs, summing to 28 s.", "Its runs, timed or not, include those on the perfect crystal, and the semilocal search for the defect's structures."]}}